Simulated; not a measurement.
{"formula": "BaRhBiSb", "space_group": "P4/nmm", "property": "electric field gradients and quadrupole couplings", "method": {"name": "r²SCAN+rVV10", "program": "dft", "known_error": "In our tests on 74 crystals, none a known magnet or with a U, 83 quadrupole couplings lay typically 10% from the measured ones, but small ones can be far off, and in four salts with nearly degenerate d orbitals Fe's Mössbauer splittings were mostly 1.6 to 3 times too large."}, "notes": ["The gradients are for atoms at rest. Vzz is the tensor's principal value of largest size. A coupling is the size of eQVzz/h, for the isotope's tabulated quadrupole moment Q (Stone, IAEA, INDC(NDS)-0833, 2021, and for Bi arXiv:2503.19488). The gradients are calculated with harder PAW data than usual, which can change the gradients at elements other than Bi by about a tenth.", "Spin–orbit coupling is left out, which can move the gradients at and beside Bi and Sb. In our tests it moved some heavy elements' by next to nothing, and Bi's in Bi₂Se₃ by over half.", "The gradients are those of the magnetic state, whose order, uneven filling of the orbitals or slight distortion can give a site a gradient or an asymmetry that the structure's symmetry forbids. Where it makes a site's atoms differ, the largest is given. An NQR line leaves out the hyperfine field of that order, which would split it."], "caution": "Some of these results are doubtful; see the notes after them.", "values": {"sites": {"Ba": {"Vzz_1e21_V_per_m2": -5.46, "asymmetry": 0.0, "isotope": "137Ba", "quadrupole_coupling_size_MHz": 31.2, "highest_NQR_line_MHz": 15.6}, "Rh": {"Vzz_1e21_V_per_m2": -0.65, "asymmetry": 0.0}, "Bi": {"Vzz_1e21_V_per_m2": -102, "asymmetry": 0.0, "Vzz_axis": "along c", "isotope": "209Bi", "quadrupole_coupling_size_MHz": 1041, "highest_NQR_line_MHz": 174}, "Sb": {"Vzz_1e21_V_per_m2": -2.32, "asymmetry": 0.0, "isotope": "121Sb", "quadrupole_coupling_size_MHz": 30.5, "highest_NQR_line_MHz": 9.16}}}, "structure": {"origin_choice": 2, "cell": {"a": 4.519, "c": 11.642}, "sites": [["Ba", "2c", 0.25, 0.25, 0.2527], ["Rh", "2a", 0.75, 0.25, 0], ["Bi", "2b", 0.75, 0.25, 0.5], ["Sb", "2c", 0.25, 0.25, 0.8866]], "relaxed_in": "r²SCAN+rVV10", "starting_structure": "a calculated one from the Alexandria database"}, "ground_state": {"method": "r²SCAN+rVV10", "program": "dft", "energy_above_hull_meV_per_atom": 58, "magnetic_order": "ferromagnetic", "kind_of_order_is_decided_in_this_method": false}, "notes_on_the_results": {"notes": ["By Löwdin's projections, Bi's p orbital along the axis of Vzz holds 1.42 electrons, and the two across it 0.96 each on average. These counts move charge from anions to cations, so they compare only between sites with like neighbours, and to about 0.03 electron. In our tests such counts followed large changes of a gradient, but not always those of about 10%.", "At Ba, Rh and Sb, a coarser mesh of k-points may change the gradient by up to a quarter, or by 0.04 × 10²¹ V/m² where it is small.", "The remaining notes are on the crystal's structure and ground state.", "The magnetic order is undecided, since the lowest states are too close to rank with confidence. DFT often gives a metal weak moments that the real one lacks, so this one's may not be real."]}, "run_times": {"this_property": ["r²SCAN+rVV10 single point with electric field gradients, 2 runs (8 atoms, spin-polarised, 800 eV cutoff): 4.3 min (784 k-points) and 5.6 min (1,620 k-points) on 16 vCPUs (Intel Xeon).", "r²SCAN+rVV10 single point (8 atoms, 512 k-points, spin-polarised): 44 s on 16 vCPUs (Intel Xeon).", "Together these used 2.8 vCPU-hours."]}}